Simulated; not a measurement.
{"material": "amorphous SiO₂/largely crystalline HfO₂ with an oxide layer of 75% Ca and 25% Sc", "family": "dipole layers between amorphous silica and largely crystalline hafnia", "design": {"dopant": "Ca", "codopant": "Sc", "share": 25}, "added_cations_1e14_per_cm2": {"Ca": 5.44, "Sc": 1.81}, "method": "Learned potentials made this structure. NEP89 quenched the two films, and PET-MAD relaxed them, and then, with every mass set to 25 u, melted the middle of the stack at 5000 K, held it at 3200 K for 4.5 ps, cooled it to 1400 K in 9 ps and then to 100 K, and relaxed it. r²SCAN at 500 eV (PAW, Γ point, dipole correction) then relaxed it for up to 12 steps, towards 0.12 eV/Å. Atoms tagged 0 stayed where the potentials put them, and those tagged 2 moved as one body. The undoped stacks' and crystalline oxides' values were calculated beforehand in the DFT code, with the same PAW files. A threshold shift is the vacuum step of a blank, which is the same stack with a layer of HfO₂, less this stack's.", "check_against_measurements": "This method missed its check: for six elements, differences between mean shifts were 0.32 V off, where 0.25 was allowed and predicting no change gives 0.44. That supports a large change's direction, and not its size. The other quantities are unchecked. No measured shift was compared for Ca. Measured with Sc alone, in other stacks: −0.05 V for a whole film of its oxide, with fixed charge taken out (Adachi et al., ECS Transactions 11(4), 157, 2007).", "limits": "There is no silicon channel, gate metal or fixed charge, and the layer was put at the interface by hand. The potentials have no explicit long-range electrostatics. PET-MAD's energies favour large dipoles more than r²SCAN's do, so it probably exaggerates differences between layers. The slab's free faces can set its gap. The melt's height is fixed by an assumed volume for each oxide, which the added thickness mostly repeats.", "note": "This is one small glass. Its step scatters from glass to glass by 0.6 to 1.2 V, depending on the layer, so only the mean of many is a prediction. A state's shares are as the DFT code divides it among the atoms, and another division would give other shares.", "zero_of_the_shifts": "The blank only adds HfO₂ to HfO₂, which should shift nothing, yet its vacuum step lies 0.26 ± 0.05 V from that of the stack with no layer, for an unknown cause. So the zero of these shifts is unsure by about that much, and those from the blank were mostly more negative than the measured ones.", "threshold_shift_of_all_cells_V": {"mean": -0.64, "standard_error": 0.078, "cells": 128, "mean_from_the_stack_with_no_layer": -0.376}, "r2SCAN": {"vacuum_step_hafnia_less_silica_eV": -0.345, "slab_gap_eV": 4.213, "highest_filled_state_shares": {"O": 0.96, "Si": 0.0, "Hf": 0.04, "Ca": 0.0, "Sc": 0.0}, "lowest_empty_state_shares": {"O": 0.61, "Si": 0.14, "Hf": 0.11, "Ca": 0.12, "Sc": 0.01}, "threshold_shift_V": -0.826, "largest_force_left_eV_per_angstrom": 0.055, "dopants": {"Ca": {"effective_coordination_number": 4.65, "oxygen_bond_angstrom": 2.347, "share_of_its_oxygens_on_Si": 0.62, "share_of_its_oxygens_on_Hf": 0.5}, "Sc": {"effective_coordination_number": 4.79, "oxygen_bond_angstrom": 2.062, "share_of_its_oxygens_on_Si": 0.4, "share_of_its_oxygens_on_Hf": 0.6}}, "Si_O_Si_bridges": 41, "oxygens_on_one_Si": 14, "O_O_bonds": 0}, "structure_from_the_learned_potentials": {"cell_angstrom": [10.5, 10.5, 29.0], "elements": "O O O O O Si Si O O O O O O O Si O O Si O O O Si Si Si Si O O Si O O O Si O Si O O O O O O O Si O O O Si O Si O O Si Si O O Si O Si O O Si Si O O O Si O Si O O Si O Si Hf Hf Hf Hf Hf O O O O Hf O O Hf O Hf Hf Hf O O O O Hf O Hf O O O O O O O O O O O O O O O Hf Hf O Hf O Hf O O O Hf O Hf O O O O Hf O Hf O Hf Hf Hf O O O O O O O O O Hf O O O Ca O Sc Sc O O O Ca O Ca O Ca Ca Ca", "tags": "11101111001111100001111010001011000001101101100001000001001011000110000121212121212221212211122211122221221121121221221211112211111121221221221111111111111111111", "positions_angstrom": [[2.11, 8.5, 13.636], [2.358, 8.862, 11.006], [2.312, 4.964, 10.225], [6.349, 4.383, 5.946], [6.925, 9.084, 9.352], [3.019, 8.509, 14.971], [2.265, 5.59, 11.825], [7.338, 8.153, 11.867], [3.03, 7.819, 6.298], [0.044, 4.913, 8.676], [10.158, 1.486, 12.2], [1.086, 6.812, 11.861], [10.406, 0.431, 9.904], [5.283, 3.724, 12.261], [1.382, 8.393, 12.219], [4.617, 9.996, 6.467], [5.6, 1.878, 5.952], [1.66, 4.864, 8.733], [2.139, 3.711, 7.7], [3.787, 6.151, 11.981], [8.249, 10.491, 11.388], [6.405, 2.617, 11.791], [2.51, 9.378, 9.492], [7.954, 4.515, 6.21], [7.86, 9.083, 10.686], [3.749, 8.804, 8.647], [10.024, 2.492, 7.632], [2.183, 3.877, 6.08], [6.51, 2.865, 10.144], [4.959, 3.397, 8.025], [0.04, 9.309, 12.337], [7.983, 3.994, 13.827], [3.728, 3.622, 5.65], [8.817, 10.15, 6.346], [9.662, 0.844, 5.615], [1.021, 2.878, 5.484], [1.15, 9.013, 8.645], [5.72, 1.215, 12.149], [6.549, 6.463, 9.549], [2.187, 6.271, 8.137], [1.906, 4.511, 12.911], [2.717, 1.662, 10.649], [5.723, 0.973, 8.425], [9.328, 8.498, 10.058], [1.348, 2.506, 10.376], [6.803, 7.678, 8.497], [1.872, 5.429, 5.671], [10.202, 9.527, 9.129], [5.679, 7.827, 7.328], [2.851, 1.313, 12.189], [5.149, 3.364, 6.398], [10.038, 2.383, 6.004], [9.385, 9.998, 7.848], [8.171, 4.303, 7.826], [5.798, 0.552, 6.843], [3.99, 2.531, 10.095], [9.48, 3.697, 8.574], [8.848, 3.365, 5.464], [6.785, 3.897, 14.954], [4.233, 8.568, 7.133], [9.472, 0.047, 12.542], [9.347, 3.009, 10.046], [7.244, 10.468, 6.463], [8.555, 5.945, 5.694], [9.135, 7.288, 6.413], [2.38, 9.458, 16.165], [5.311, 2.317, 9.187], [8.223, 7.359, 7.772], [0.26, 7.228, 6.591], [1.817, 6.752, 6.626], [8.934, 8.699, 5.612], [10.388, 1.869, 10.646], [0.938, 1.363, 23.1], [5.386, 4.555, 19.356], [3.533, 3.113, 22.015], [1.06, 0.008, 17.266], [8.781, 6.613, 21.992], [4.065, 3.641, 14.829], [2.416, 4.862, 21.719], [9.214, 6.784, 19.79], [7.661, 4.864, 21.707], [9.892, 2.787, 16.271], [4.903, 3.117, 23.488], [7.346, 10.107, 23.525], [6.198, 1.361, 23.111], [6.94, 9.506, 15.789], [3.534, 6.615, 22.012], [7.83, 1.306, 18.839], [8.779, 10.113, 21.991], [2.09, 3.111, 23.536], [9.384, 3.635, 14.532], [3.721, 3.149, 19.845], [9.865, 9.28, 17.359], [6.198, 4.863, 23.108], [10.148, 3.113, 23.467], [0.942, 4.86, 23.102], [4.485, 9.125, 14.662], [4.546, 1.356, 17.209], [0.956, 3.7, 19.324], [4.943, 1.369, 21.53], [4.943, 8.363, 21.528], [7.347, 6.613, 23.523], [2.088, 6.613, 23.528], [3.868, 10.088, 19.963], [7.662, 8.362, 21.704], [10.19, 1.366, 21.51], [5.272, 1.22, 14.813], [8.697, 10.147, 19.859], [10.191, 8.367, 21.512], [4.212, 6.359, 19.363], [2.222, 1.488, 18.366], [6.199, 8.36, 23.107], [9.157, 4.834, 19.18], [7.346, 3.114, 23.525], [0.942, 8.364, 23.099], [8.913, 2.911, 19.916], [3.531, 10.116, 22.011], [4.902, 10.116, 23.483], [8.69, 10.408, 13.919], [2.087, 10.114, 23.532], [2.461, 3.585, 18.033], [0.861, 10.235, 19.417], [4.552, 1.26, 19.254], [0.039, 0.827, 15.751], [10.149, 6.614, 23.466], [4.902, 6.615, 23.488], [1.417, 7.827, 18.602], [3.045, 7.13, 17.812], [4.615, 4.057, 17.544], [5.436, 2.857, 16.041], [6.262, 2.554, 19.301], [10.194, 8.586, 19.297], [8.779, 3.114, 21.992], [0.552, 1.761, 19.695], [2.415, 1.365, 21.717], [10.19, 4.861, 21.514], [7.186, 5.155, 18.967], [2.417, 8.367, 21.718], [4.941, 4.868, 21.529], [4.597, 8.478, 17.506], [10.146, 10.119, 23.465], [7.662, 1.362, 21.713], [9.962, 1.514, 18.102], [5.196, 10.035, 16.426], [7.772, 2.89, 12.594], [7.704, 5.422, 13.116], [2.212, 5.409, 17.366], [8.341, 6.287, 11.232], [2.736, 0.458, 9.567], [4.204, 2.16, 13.332], [8.713, 10.342, 15.952], [7.861, 1.619, 16.779], [6.232, 0.032, 18.584], [1.35, 3.146, 16.363], [4.811, 5.166, 10.257], [9.443, 4.403, 17.346], [2.016, 4.907, 15.08], [3.113, 7.001, 15.57], [5.249, 5.44, 13.714], [6.429, 9.922, 13.451], [5.685, 8.509, 19.458]]}, "structure_after_r2SCAN": {"cell_angstrom": [10.5, 10.5, 29.0], "elements": "O O O O O Si Si O O O O O O O Si O O Si O O O Si Si Si Si O O Si O O O Si O Si O O O O O O O Si O O O Si O Si O O Si Si O O Si O Si O O Si Si O O O Si O Si O O Si O Si Hf Hf Hf Hf Hf O O O O Hf O O Hf O Hf Hf Hf O O O O Hf O Hf O O O O O O O O O O O O O O O Hf Hf O Hf O Hf O O O Hf O Hf O O O O Hf O Hf O Hf Hf Hf O O O O O O O O O Hf O O O Ca O Sc Sc O O O Ca O Ca O Ca Ca Ca", "tags": "11101111001111100001111010001011000001101101100001000001001011000110000121212121212221212211122211122221221121121221221211112211111121221221221111111111111111111", "positions_angstrom": [[2.067, 8.485, 13.613], [2.372, 8.9, 11.001], [2.318, 4.97, 10.216], [6.349, 4.383, 5.946], [6.916, 9.096, 9.328], [3.026, 8.445, 14.91], [2.232, 5.608, 11.805], [7.339, 8.183, 11.844], [3.03, 7.819, 6.298], [0.044, 4.913, 8.676], [10.164, 1.489, 12.184], [1.066, 6.84, 11.787], [10.429, 0.435, 9.888], [5.282, 3.736, 12.248], [1.369, 8.409, 12.183], [4.617, 9.996, 6.467], [5.6, 1.878, 5.952], [1.66, 4.864, 8.733], [2.139, 3.711, 7.7], [3.752, 6.146, 12.006], [8.255, 10.517, 11.324], [6.407, 2.639, 11.769], [2.509, 9.394, 9.48], [7.954, 4.515, 6.21], [7.856, 9.1, 10.655], [3.749, 8.804, 8.647], [10.024, 2.492, 7.632], [2.183, 3.877, 6.08], [6.509, 2.892, 10.125], [4.959, 3.397, 8.025], [0.022, 9.316, 12.295], [7.969, 3.995, 13.814], [3.728, 3.622, 5.65], [8.817, 10.15, 6.346], [9.662, 0.844, 5.615], [1.021, 2.878, 5.484], [1.15, 9.013, 8.645], [5.729, 1.228, 12.1], [6.556, 6.479, 9.56], [2.187, 6.271, 8.137], [1.806, 4.528, 12.86], [2.709, 1.664, 10.61], [5.723, 0.973, 8.425], [9.318, 8.496, 10.04], [1.344, 2.517, 10.344], [6.803, 7.678, 8.497], [1.872, 5.429, 5.671], [10.202, 9.527, 9.129], [5.679, 7.827, 7.328], [2.836, 1.288, 12.141], [5.149, 3.364, 6.398], [10.038, 2.383, 6.004], [9.385, 9.998, 7.848], [8.171, 4.303, 7.826], [5.798, 0.552, 6.843], [3.99, 2.537, 10.09], [9.48, 3.697, 8.574], [8.848, 3.365, 5.464], [6.763, 3.844, 14.919], [4.233, 8.568, 7.133], [9.458, 0.056, 12.501], [9.337, 2.997, 10.034], [7.244, 10.468, 6.463], [8.555, 5.945, 5.694], [9.135, 7.288, 6.413], [2.446, 9.429, 16.102], [5.311, 2.32, 9.187], [8.223, 7.359, 7.772], [0.26, 7.228, 6.591], [1.817, 6.752, 6.626], [8.934, 8.699, 5.612], [10.39, 1.872, 10.631], [0.909, 1.253, 23.012], [5.365, 4.458, 19.292], [3.504, 3.003, 21.927], [1.046, -0.102, 17.202], [8.752, 6.503, 21.904], [4.054, 3.588, 14.783], [2.387, 4.752, 21.631], [9.199, 6.681, 19.69], [7.632, 4.754, 21.619], [9.875, 2.694, 16.204], [4.874, 3.007, 23.4], [7.317, 9.997, 23.437], [6.169, 1.251, 23.023], [6.915, 9.448, 15.698], [3.505, 6.505, 21.924], [7.802, 1.208, 18.75], [8.75, 10.003, 21.903], [2.061, 3.0, 23.448], [9.374, 3.628, 14.502], [3.694, 3.04, 19.758], [9.836, 9.18, 17.273], [6.169, 4.753, 23.02], [10.119, 3.002, 23.379], [0.913, 4.75, 23.014], [4.5, 9.015, 14.574], [4.503, 1.278, 17.136], [0.925, 3.594, 19.24], [4.914, 1.259, 21.442], [4.914, 8.253, 21.44], [7.318, 6.503, 23.435], [2.06, 6.503, 23.441], [3.851, 9.976, 19.861], [7.633, 8.252, 21.616], [10.161, 1.256, 21.422], [5.241, 1.159, 14.747], [8.655, 10.041, 19.76], [10.162, 8.257, 21.424], [4.183, 6.27, 19.304], [2.17, 1.389, 18.279], [6.17, 8.25, 23.019], [9.142, 4.728, 19.116], [7.317, 3.004, 23.437], [0.913, 8.254, 23.011], [8.891, 2.794, 19.823], [3.502, 10.006, 21.923], [4.873, 10.006, 23.395], [8.647, 10.401, 13.855], [2.058, 10.003, 23.444], [2.431, 3.484, 17.961], [0.818, 10.134, 19.349], [4.529, 1.157, 19.18], [0.034, 0.725, 15.682], [10.12, 6.504, 23.378], [4.873, 6.504, 23.4], [1.396, 7.772, 18.46], [3.04, 7.035, 17.74], [4.605, 3.982, 17.478], [5.423, 2.775, 16.003], [6.239, 2.451, 19.224], [10.164, 8.485, 19.212], [8.75, 3.004, 21.904], [0.507, 1.652, 19.612], [2.386, 1.255, 21.629], [10.161, 4.751, 21.426], [7.164, 5.047, 18.905], [2.388, 8.256, 21.63], [4.912, 4.758, 21.441], [4.625, 8.338, 17.403], [10.117, 10.009, 23.377], [7.633, 1.252, 21.626], [9.928, 1.396, 18.007], [5.177, 9.945, 16.374], [7.778, 2.922, 12.555], [7.684, 5.442, 13.145], [2.214, 5.316, 17.306], [8.395, 6.325, 11.304], [2.737, 0.476, 9.512], [4.193, 2.128, 13.294], [8.704, 10.245, 15.882], [7.829, 1.551, 16.69], [6.199, -0.069, 18.456], [1.321, 3.068, 16.29], [4.827, 5.177, 10.305], [9.429, 4.299, 17.288], [1.96, 4.833, 15.032], [3.078, 6.929, 15.493], [5.222, 5.425, 13.774], [6.39, 9.901, 13.4], [5.678, 8.409, 19.385]]}, "run_times": ["melt and quench of 2 cells with the learned potential PET-MAD, 64 runs (161 atoms): 2,062 to 7,058 s each on 4 vCPUs (AMD EPYC, Intel Xeon).", "r²SCAN relaxation, 128 runs (161 atoms): 92 to 856 s each on 16 vCPUs (AMD EPYC, Intel Xeon).", "HSE06 single point, 4 runs (161 atoms): 427 to 442 s each on 16 vCPUs (AMD EPYC)."]}